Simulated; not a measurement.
{"formula": "VNi6Zn5", "space_group": "Cmmm", "property": "Bader charges", "method": {"name": "r²SCAN, with Bader's analysis of the density", "program": "our DFT code", "known_error": "In our tests on over 100 crystals, our DFT code's and VASP's mean charges of an element differed by 0.01 e in the median, and by about 0.3 e at most, in perchlorates, where our DFT code's match a calculation with all the electrons."}, "notes": ["Sites are numbered by element in the order of the structure's list, and are given only where an element's atoms differ by 0.05 e or more.", "A Bader charge is not an oxidation state: in a salt it's usually smaller, and in an alloy it also counts how the atoms share the space.", "Our own script averages the atoms' charges, and gives any maximum of the density on a bond between two like atoms of a non-metal or metalloid to those atoms.", "Electrons between the atoms, as in an electride, count as an atom's unless the density has a maximum there."], "values": {"mean_charges_e": {"V": 1.09, "Ni": -0.35, "Zn": 0.21}, "charges_of_unlike_sites_e": {"Ni1": -0.39, "Ni2": -0.33, "Zn1": 0.14, "Zn2": 0.22, "Zn3": 0.22}, "mean_basin_volumes_Å3": {"V": 9.5, "Ni": 12.3, "Zn": 11.3}}, "structure": {"cell": {"a": 4.122, "b": 12.366, "c": 5.477}, "sites": [["V", "2a", 0, 0, 0], ["Ni", "4l", 0, 0.5, 0.2438], ["Ni", "8n", 0, 0.1628, 0.2497], ["Zn", "2d", 0, 0, 0.5], ["Zn", "4i", 0, 0.3319, 0], ["Zn", "4j", 0, 0.3332, 0.5]], "relaxed_in": "r²SCAN", "starting_structure": "a calculated one from the Alexandria database"}, "ground_state": {"method": "r²SCAN", "program": "our DFT code", "energy_above_hull_meV_per_atom": 30, "magnetic_order": "none"}, "run_times": {"this_property": ["Our DFT code, r²SCAN single point with Bader charges (12 atoms, 640 k-points): 76 s on 4 vCPUs (AMD EPYC)."]}}